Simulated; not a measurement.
{"formula": "Cs3PbHg2F9", "space_group": "P-3m1", "property": "electric field gradients and quadrupole couplings", "method": {"name": "r²SCAN", "program": "dft", "known_error": "These runs use's own PAW data, which differ from the ground state's."}, "notes": ["The gradients are for atoms at rest. Vzz is the tensor's principal value of largest size. A coupling is the size of eQVzz/h, for the isotope's tabulated quadrupole moment Q (Stone, IAEA, INDC(NDS)-0833, 2021). A site's number counts its element's sites in the structure's order.", "Spin–orbit coupling is left out, which can move the gradients at and beside Pb and Hg. In our tests it moved some heavy elements' by next to nothing, and Bi's in Bi₂Se₃ by over half.", "We haven't compared a gradient at Pb and Hg with measurement, so the known error doesn't cover it."], "caution": "The crystal's structure or ground state is in some doubt; see the notes after the results.", "structure": {"cell": {"a": 6.591, "c": 8.09}, "sites": [["Cs", "1a", 0, 0, 0], ["Cs", "2d", "1/3", "2/3", 0.3244], ["Pb", "1b", 0, 0, 0.5], ["Hg", "2d", "1/3", "2/3", 0.839], ["F", "3e", 0.5, 0, 0], ["F", "6i", 0.1703, 0.8297, 0.6737]], "relaxed_in": "r²SCAN", "starting_structure": "a calculated one from the Alexandria database"}, "values": {"sites": {"Cs1": {"Vzz_1e21_V_per_m2": 0.68, "asymmetry": 0.0, "isotope": "133Cs", "quadrupole_coupling_size_MHz": 0.056, "highest_NQR_line_MHz": 0.012}, "Cs2": {"Vzz_1e21_V_per_m2": -0.077, "asymmetry": 0.0, "isotope": "133Cs", "quadrupole_coupling_size_MHz": 0.0064, "highest_NQR_line_MHz": 0.0014}, "Pb": {"Vzz_1e21_V_per_m2": -0.7, "asymmetry": 0.0}, "Hg": {"Vzz_1e21_V_per_m2": 0.61, "asymmetry": 0.0, "Vzz_axis": "along c", "isotope": "201Hg", "quadrupole_coupling_size_MHz": 5.71, "highest_NQR_line_MHz": 2.85}, "F1": {"Vzz_1e21_V_per_m2": 11.8, "asymmetry": 0.0}, "F2": {"Vzz_1e21_V_per_m2": 8.23, "asymmetry": 0.0}}}, "ground_state": {"method": "r²SCAN", "program": "dft", "energy_above_hull_meV_per_atom": 0, "magnetic_order": "none"}, "notes_on_the_results": {"notes": ["The remaining notes are on the crystal's structure and ground state.", "Spin–orbit coupling narrows the gap in r²SCAN little, if at all. In our tests on such compounds of Pb, Bi or Po, that gap was typically 20 to 30% narrower than HSE06's, which may itself be too wide."]}, "run_times": {"this_property": ["r²SCAN single point with electric field gradients (15 atoms, 144 k-points): 27 s on 4 vCPUs (Intel Xeon)."]}}